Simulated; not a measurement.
{"material": "amorphous Ca₀.₇Sc₀.₃O₁.₁₅ on 4H-SiC", "family": "amorphous insulators on GaN and silicon carbide", "design": {"channel": "4H-SiC", "host": "Ca", "guest": "Sc", "share": 0.3, "nitrogen": 0}, "what": "one periodic stack of amorphous Ca₀.₇Sc₀.₃O₁.₁₅ and 4H-SiC(0001), with two interfaces", "formula": "Ca33Sc14C120H24O66Si120", "method": "Quenched from the melt with the learned potential PET-MAD, and partly relaxed in r²SCAN with the channel's inner planes held. The barriers use this stack's line-up, HSE06 edges for the channel, and dielectric-dependent PBE0 edges for the vibrating glass. The channel is two mirrored halves, whose backs are capped with hydrogen and face each other across a gap.", "check_against_measurements": {"summary": "Barriers for holes were compared with 18 photoemission values from three groups, mostly of simple oxides on GaN. A change of insulator within one group's values was 0.63 eV off, against 1.03 eV for predicting no change, but among the metal oxides alone it was hardly better than predicting no change. Barriers for electrons failed the same check (1.6 eV off, no better than no change), and oxynitrides, the interface's own dipole and the other properties are unchecked.", "properties": {"barrier for holes": {"bar": "missed, with an error in a change of 0.63 eV, where 0.5 was allowed and predicting no change gives 1.03", "least_change_taken_as_resolved": "0.65 eV"}}, "failed": {"barrier for electrons": "an error in a change of 1.63 eV, against a bar of 0.50 and 1.60 for predicting no change"}}, "known_limit": "Against 12 measured cases on GaN and SiC, ten of this method's conduction edges were within about 0.8 eV, as often high as low. MgO's was about 3 eV too low, and that of an oxide of Al and Ti 1.5 eV too high. So a change in the barrier for electrons between insulators was no better than predicting none.", "caveats": ["By our own rule, a cell is partly crystallised if its cations' strongest Bragg peak is over half a perfect crystal's. Glassy ones have 0.15 to 0.4 of it, and some lie between.", "The hybrid's gaps of these glasses can miss those of real films by about 2 eV either way. Silica's is 9.9 eV against a measured 8.9 (Afanas'ev and Stesmans, 2000), and MgO's barriers on GaN are 2.3 eV for holes and 0.1 for electrons, against a measured 1.2 and 2.8 (Supardan and colleagues, 2019)."], "quench_ps": 13.8, "partly_crystallised": false, "strongest_bragg_peak_of_the_cations": 0.193, "barriers_ev": {"electrons": -0.5, "holes": 2.621}, "r2scan_gap_at_one_k_point_ev": 1.667, "largest_force_left_ev_angstrom": 0.093, "structure_from_learned_potential": {"lattice_angstrom": [[9.228, 5.328, 0.0], [-9.228, 5.328, 0.0], [0.0, 0.0, 49.782]], "sites_fractional": [["Si", 0.0042, 0.5052, 0.5516], ["Si", 0.1691, 0.8345, 0.5509], ["Si", 0.9981, 0.0002, 0.5516], ["Si", 0.1667, 0.3323, 0.55], ["Si", 0.3359, 0.6678, 0.5485], ["Si", 0.335, 0.1706, 0.5518], ["Si", 0.5017, 0.5059, 0.5511], ["Si", 0.6648, 0.8387, 0.5494], ["Si", 0.4978, 0.002, 0.5508], ["Si", 0.6693, 0.3336, 0.5515], ["Si", 0.8288, 0.6699, 0.5522], ["Si", 0.837, 0.1736, 0.551], ["C", 0.1682, 0.6691, 0.5376], ["C", 0.3328, 0.0037, 0.5384], ["C", 0.1669, 0.1653, 0.5381], ["C", 0.334, 0.4995, 0.5374], ["C", 0.4994, 0.8375, 0.5369], ["C", 0.5023, 0.3366, 0.5393], ["C", 0.6664, 0.6709, 0.5377], ["C", 0.8348, 0.0044, 0.5382], ["C", 0.6666, 0.1674, 0.5382], ["C", 0.834, 0.5037, 0.5393], ["C", 0.9993, 0.8331, 0.5393], ["C", 0.0023, 0.338, 0.5379], ["Si", 0.1664, 0.6668, 0.4998], ["Si", 0.3331, 0.0008, 0.5002], ["Si", 0.1667, 0.166, 0.5002], ["Si", 0.3335, 0.4996, 0.4998], ["Si", 0.5, 0.8344, 0.4995], ["Si", 0.5003, 0.3338, 0.5006], ["Si", 0.6667, 0.6671, 0.5], ["Si", 0.8339, 0.0011, 0.5002], ["Si", 0.6666, 0.1667, 0.5002], ["Si", 0.8334, 0.5008, 0.5007], ["Si", 0.9996, 0.833, 0.5006], ["Si", 0.0003, 0.3343, 0.5001], ["C", 0.1667, 0.5, 0.4874], ["C", 0.3333, 0.8333, 0.4874], ["C", 0.1667, 1.0, 0.4874], ["C", 0.3333, 0.3333, 0.4874], ["C", 0.5, 0.6667, 0.4874], ["C", 0.5, 0.1667, 0.4874], ["C", 0.6667, 0.5, 0.4874], ["C", 0.8333, 0.8333, 0.4874], ["C", 0.6667, 1.0, 0.4874], ["C", 0.8333, 0.3333, 0.4874], ["C", 0.0, 0.6667, 0.4874], ["C", 0.0, 0.1667, 0.4874], ["Si", 0.1667, 0.5, 0.4493], ["Si", 0.3333, 0.8333, 0.4493], ["Si", 0.1667, 1.0, 0.4493], ["Si", 0.3333, 0.3333, 0.4493], ["Si", 0.5, 0.6667, 0.4493], ["Si", 0.5, 0.1667, 0.4493], ["Si", 0.6667, 0.5, 0.4493], ["Si", 0.8333, 0.8333, 0.4493], ["Si", 0.6667, 1.0, 0.4493], ["Si", 0.8333, 0.3333, 0.4493], ["Si", 0.0, 0.6667, 0.4493], ["Si", 0.0, 0.1667, 0.4493], ["C", 0.1667, 0.6667, 0.4367], ["C", 0.3333, 0.0, 0.4367], ["C", 0.1667, 0.1667, 0.4367], ["C", 0.3333, 0.5, 0.4367], ["C", 0.5, 0.8333, 0.4367], ["C", 0.5, 0.3333, 0.4367], ["C", 0.6667, 0.6667, 0.4367], ["C", 0.8333, 0.0, 0.4367], ["C", 0.6667, 0.1667, 0.4367], ["C", 0.8333, 0.5, 0.4367], ["C", 0.0, 0.8333, 0.4367], ["C", 0.0, 0.3333, 0.4367], ["Si", 0.1667, 0.6667, 0.3987], ["Si", 0.3333, 0.0, 0.3987], ["Si", 0.1667, 0.1667, 0.3987], ["Si", 0.3333, 0.5, 0.3987], ["Si", 0.5, 0.8333, 0.3987], ["Si", 0.5, 0.3333, 0.3987], ["Si", 0.6667, 0.6667, 0.3987], ["Si", 0.8333, 0.0, 0.3987], ["Si", 0.6667, 0.1667, 0.3987], ["Si", 0.8333, 0.5, 0.3987], ["Si", 0.0, 0.8333, 0.3987], ["Si", 0.0, 0.3333, 0.3987], ["C", 1.0, 0.5, 0.3862], ["C", 0.1667, 0.8333, 0.3862], ["C", 0.0, 0.0, 0.3862], ["C", 0.1667, 0.3333, 0.3862], ["C", 0.3333, 0.6667, 0.3862], ["C", 0.3333, 0.1667, 0.3862], ["C", 0.5, 0.5, 0.3862], ["C", 0.6667, 0.8333, 0.3862], ["C", 0.5, 1.0, 0.3862], ["C", 0.6667, 0.3333, 0.3862], ["C", 0.8333, 0.6667, 0.3862], ["C", 0.8333, 0.1667, 0.3862], ["Si", 1.0, 0.5, 0.3482], ["Si", 0.1667, 0.8333, 0.3482], ["Si", 0.0, 0.0, 0.3482], ["Si", 0.1667, 0.3333, 0.3482], ["Si", 0.3333, 0.6667, 0.3482], ["Si", 0.3333, 0.1667, 0.3482], ["Si", 0.5, 0.5, 0.3482], ["Si", 0.6667, 0.8333, 0.3482], ["Si", 0.5, 1.0, 0.3482], ["Si", 0.6667, 0.3333, 0.3482], ["Si", 0.8333, 0.6667, 0.3482], ["Si", 0.8333, 0.1667, 0.3482], ["C", 0.1667, 0.6667, 0.3355], ["C", 0.3333, 0.0, 0.3355], ["C", 0.1667, 0.1667, 0.3355], ["C", 0.3333, 0.5, 0.3355], ["C", 0.5, 0.8333, 0.3355], ["C", 0.5, 0.3333, 0.3355], ["C", 0.6667, 0.6667, 0.3355], ["C", 0.8333, 0.0, 0.3355], ["C", 0.6667, 0.1667, 0.3355], ["C", 0.8333, 0.5, 0.3355], ["C", 0.0, 0.8333, 0.3355], ["C", 0.0, 0.3333, 0.3355], ["H", 0.1667, 0.6667, 0.314], ["H", 0.3333, 0.0, 0.314], ["H", 0.1667, 0.1667, 0.314], ["H", 0.3333, 0.5, 0.314], ["H", 0.5, 0.8333, 0.314], ["H", 0.5, 0.3333, 0.314], ["H", 0.6667, 0.6667, 0.314], ["H", 0.8333, 0.0, 0.314], ["H", 0.6667, 0.1667, 0.314], ["H", 0.8333, 0.5, 0.314], ["H", 0.0, 0.8333, 0.314], ["H", 0.0, 0.3333, 0.314], ["Si", 0.0047, 0.5056, 0.9993], ["Si", 0.1676, 0.8354, 0.9981], ["Si", 0.0039, 0.9964, 0.998], ["Si", 0.161, 0.3313, 0.9982], ["Si", 0.3338, 0.6665, 0.0076], ["Si", 0.3339, 0.1717, 0.0002], ["Si", 0.5037, 0.5032, 0.9985], ["Si", 0.6687, 0.834, 0.9987], ["Si", 0.4937, 0.9973, 0.9987], ["Si", 0.6701, 0.3325, 0.0005], ["Si", 0.827, 0.6599, 0.9986], ["Si", 0.835, 0.1672, 0.0002], ["C", 0.1695, 0.6714, 0.0132], ["C", 0.3314, 0.0014, 0.0122], ["C", 0.1648, 0.1675, 0.0122], ["C", 0.3328, 0.4975, 0.0117], ["C", 0.5018, 0.8347, 0.0124], ["C", 0.5032, 0.3375, 0.0124], ["C", 0.6656, 0.6676, 0.0123], ["C", 0.8356, 0.9988, 0.0118], ["C", 0.6637, 0.1618, 0.0124], ["C", 0.8357, 0.5004, 0.0127], ["C", 0.9982, 0.828, 0.0114], ["C", 0.0004, 0.3362, 0.0126], ["Si", 0.1663, 0.6678, 0.0513], ["Si", 0.3327, 0.0005, 0.0501], ["Si", 0.1653, 0.1663, 0.05], ["Si", 0.3332, 0.4984, 0.0508], ["Si", 0.5013, 0.8347, 0.0511], ["Si", 0.501, 0.3345, 0.0503], ["Si", 0.6671, 0.6669, 0.0502], ["Si", 0.8344, 0.9996, 0.0499], ["Si", 0.6658, 0.1658, 0.0503], ["Si", 0.8338, 0.5001, 0.0503], ["Si", 0.9996, 0.8325, 0.0497], ["Si", 0.9997, 0.3334, 0.0502], ["C", 0.1667, 0.5, 0.0631], ["C", 0.3333, 0.8333, 0.0631], ["C", 0.1667, 1.0, 0.0631], ["C", 0.3333, 0.3333, 0.0631], ["C", 0.5, 0.6667, 0.0631], ["C", 0.5, 0.1667, 0.0631], ["C", 0.6667, 0.5, 0.0631], ["C", 0.8333, 0.8333, 0.0631], ["C", 0.6667, 1.0, 0.0631], ["C", 0.8333, 0.3333, 0.0631], ["C", 0.0, 0.6667, 0.0631], ["C", 0.0, 0.1667, 0.0631], ["Si", 0.1667, 0.5, 0.1012], ["Si", 0.3333, 0.8333, 0.1012], ["Si", 0.1667, 1.0, 0.1012], ["Si", 0.3333, 0.3333, 0.1012], ["Si", 0.5, 0.6667, 0.1012], ["Si", 0.5, 0.1667, 0.1012], ["Si", 0.6667, 0.5, 0.1012], ["Si", 0.8333, 0.8333, 0.1012], ["Si", 0.6667, 1.0, 0.1012], ["Si", 0.8333, 0.3333, 0.1012], ["Si", 0.0, 0.6667, 0.1012], ["Si", 0.0, 0.1667, 0.1012], ["C", 0.1667, 0.6667, 0.1138], ["C", 0.3333, 0.0, 0.1138], ["C", 0.1667, 0.1667, 0.1138], ["C", 0.3333, 0.5, 0.1138], ["C", 0.5, 0.8333, 0.1138], ["C", 0.5, 0.3333, 0.1138], ["C", 0.6667, 0.6667, 0.1138], ["C", 0.8333, 0.0, 0.1138], ["C", 0.6667, 0.1667, 0.1138], ["C", 0.8333, 0.5, 0.1138], ["C", 0.0, 0.8333, 0.1138], ["C", 0.0, 0.3333, 0.1138], ["Si", 0.1667, 0.6667, 0.1517], ["Si", 0.3333, 0.0, 0.1517], ["Si", 0.1667, 0.1667, 0.1517], ["Si", 0.3333, 0.5, 0.1517], ["Si", 0.5, 0.8333, 0.1517], ["Si", 0.5, 0.3333, 0.1517], ["Si", 0.6667, 0.6667, 0.1517], ["Si", 0.8333, 0.0, 0.1517], ["Si", 0.6667, 0.1667, 0.1517], ["Si", 0.8333, 0.5, 0.1517], ["Si", 0.0, 0.8333, 0.1517], ["Si", 0.0, 0.3333, 0.1517], ["C", 1.0, 0.5, 0.1643], ["C", 0.1667, 0.8333, 0.1643], ["C", 0.0, 0.0, 0.1643], ["C", 0.1667, 0.3333, 0.1643], ["C", 0.3333, 0.6667, 0.1643], ["C", 0.3333, 0.1667, 0.1643], ["C", 0.5, 0.5, 0.1643], ["C", 0.6667, 0.8333, 0.1643], ["C", 0.5, 1.0, 0.1643], ["C", 0.6667, 0.3333, 0.1643], ["C", 0.8333, 0.6667, 0.1643], ["C", 0.8333, 0.1667, 0.1643], ["Si", 1.0, 0.5, 0.2023], ["Si", 0.1667, 0.8333, 0.2023], ["Si", 0.0, 0.0, 0.2023], ["Si", 0.1667, 0.3333, 0.2023], ["Si", 0.3333, 0.6667, 0.2023], ["Si", 0.3333, 0.1667, 0.2023], ["Si", 0.5, 0.5, 0.2023], ["Si", 0.6667, 0.8333, 0.2023], ["Si", 0.5, 1.0, 0.2023], ["Si", 0.6667, 0.3333, 0.2023], ["Si", 0.8333, 0.6667, 0.2023], ["Si", 0.8333, 0.1667, 0.2023], ["C", 0.1667, 0.6667, 0.215], ["C", 0.3333, 0.0, 0.215], ["C", 0.1667, 0.1667, 0.215], ["C", 0.3333, 0.5, 0.215], ["C", 0.5, 0.8333, 0.215], ["C", 0.5, 0.3333, 0.215], ["C", 0.6667, 0.6667, 0.215], ["C", 0.8333, 0.0, 0.215], ["C", 0.6667, 0.1667, 0.215], ["C", 0.8333, 0.5, 0.215], ["C", 0.0, 0.8333, 0.215], ["C", 0.0, 0.3333, 0.215], ["H", 0.1667, 0.6667, 0.2365], ["H", 0.3333, 0.0, 0.2365], ["H", 0.1667, 0.1667, 0.2365], ["H", 0.3333, 0.5, 0.2365], ["H", 0.5, 0.8333, 0.2365], ["H", 0.5, 0.3333, 0.2365], ["H", 0.6667, 0.6667, 0.2365], ["H", 0.8333, 0.0, 0.2365], ["H", 0.6667, 0.1667, 0.2365], ["H", 0.8333, 0.5, 0.2365], ["H", 0.0, 0.8333, 0.2365], ["H", 0.0, 0.3333, 0.2365], ["O", 0.8412, 0.1911, 0.5836], ["O", 0.2578, 0.6527, 0.6338], ["O", 0.5239, 0.5719, 0.6372], ["O", 0.0084, 0.5116, 0.5845], ["O", 0.487, 0.7449, 0.911], ["O", 0.1615, 0.3407, 0.9657], ["Ca", 0.3082, 0.4937, 0.6103], ["Ca", 0.6562, 0.1445, 0.9424], ["O", 0.8191, 0.228, 0.6407], ["Ca", 0.3636, 0.3797, 0.6691], ["O", 0.4588, 0.9526, 0.6354], ["O", 0.7983, 0.6358, 0.9662], ["Ca", 0.5853, 0.3565, 0.7346], ["O", 0.891, 0.0415, 0.8629], ["O", 0.0353, 0.5367, 0.9677], ["O", 0.7374, 0.35, 0.7831], ["O", 0.7886, 0.6956, 0.7049], ["Ca", 0.7504, 0.2456, 0.8206], ["O", 0.0217, 0.6159, 0.6859], ["Ca", 0.7472, 0.8973, 0.7124], ["Sc", 0.1972, 0.9127, 0.8753], ["O", 0.2557, 0.1138, 0.8891], ["O", 0.5084, 0.5222, 0.584], ["Ca", 0.9903, 0.3687, 0.939], ["Sc", 0.2117, 0.8076, 0.8197], ["Ca", 0.5939, 0.4219, 0.614], ["O", 0.7953, 0.8007, 0.9189], ["Sc", 0.1862, 0.7476, 0.7598], ["O", 0.6556, 0.8457, 0.5821], ["O", 0.5342, 0.2369, 0.9224], ["Ca", 0.0952, 0.485, 0.6603], ["O", 0.0119, 0.9844, 0.9656], ["O", 0.9744, 0.6032, 0.7486], ["Sc", 0.9409, 0.4446, 0.7744], ["O", 0.3208, 0.9033, 0.7865], ["Sc", 0.8523, 0.3631, 0.6079], ["O", 0.4839, 0.9946, 0.5839], ["O", 0.8339, 0.5164, 0.6308], ["O", 0.9955, 0.9982, 0.5845], ["Sc", 0.1527, 0.1512, 0.6061], ["Ca", 0.0121, 0.5614, 0.8849], ["Ca", 0.2318, 0.1131, 0.7276], ["O", 0.5027, 0.5108, 0.9654], ["Sc", 0.3821, 0.0821, 0.6199], ["O", 0.3254, 0.7167, 0.7406], ["Ca", 0.276, 0.7081, 0.9393], ["O", 0.7668, 0.0529, 0.7485], ["Ca", 0.3035, 0.1056, 0.7883], ["O", 0.1274, 0.1264, 0.7667], ["O", 0.2654, 0.7591, 0.8543], ["O", 0.829, 0.166, 0.9133], ["O", 0.9974, 0.7705, 0.8795], ["O", 0.9212, 0.3701, 0.8552], ["Ca", 0.3464, 0.5293, 0.887], ["Ca", 0.8541, 0.2406, 0.7159], ["O", 0.2012, 0.9823, 0.8334], ["Ca", 0.496, 0.2675, 0.8827], ["Ca", 0.9313, 0.0958, 0.6531], ["O", 0.1028, 0.6182, 0.7979], ["Ca", 0.1338, 0.1499, 0.8544], ["O", 0.0303, 0.3541, 0.7466], ["Sc", 0.672, 0.7219, 0.6088], ["O", 0.2581, 0.3854, 0.8509], ["O", 0.1802, 0.8281, 0.5839], ["O", 0.5212, 0.4896, 0.911], ["O", 0.1763, 0.9991, 0.6286], ["Ca", 0.2718, 0.4808, 0.728], ["O", 0.3384, 0.1777, 0.5857], ["Sc", 0.672, 0.4452, 0.9375], ["O", 0.6767, 0.3269, 0.5846], ["Sc", 0.9664, 0.1698, 0.7678], ["O", 0.1634, 0.2824, 0.6386], ["O", 0.8407, 0.171, 0.9678], ["O", 0.9229, 0.1004, 0.6956], ["Sc", 0.9712, 0.7055, 0.716], ["O", 0.7277, 0.8767, 0.6366], ["Ca", 0.6005, 0.133, 0.6691], ["O", 0.9557, 0.2809, 0.7996], ["O", 0.4855, 0.2456, 0.6448], ["O", 0.2837, 0.8658, 0.9072], ["O", 0.3452, 0.6681, 0.5811], ["O", 0.813, 0.679, 0.5855], ["Ca", 0.1191, 0.4492, 0.8287], ["O", 0.1693, 0.3197, 0.5824], ["Ca", 0.6772, 0.0244, 0.6103], ["Ca", 0.3245, 0.0327, 0.9387], ["Sc", 0.8222, 0.1763, 0.8748], ["O", 0.6163, 0.1209, 0.8625], ["O", 0.6596, 0.8339, 0.966], ["Sc", 0.6009, 0.687, 0.9346], ["O", 0.1734, 0.8316, 0.9653], ["Ca", 0.9692, 0.7515, 0.937], ["O", 0.4757, 0.9784, 0.9662], ["O", 0.1708, 0.8662, 0.7262], ["O", 0.6994, 0.3137, 0.7007], ["O", 0.6809, 0.33, 0.9682], ["O", 0.295, 0.5576, 0.6854], ["Ca", 0.4682, 0.8921, 0.8813], ["O", 0.3357, 0.1857, 0.9681], ["O", 0.1667, 0.5166, 0.9105], ["O", 0.3765, 0.3465, 0.7139], ["O", 0.4296, 0.1435, 0.7498], ["Ca", 0.7753, 0.5115, 0.674], ["Ca", 0.2853, 0.7693, 0.6982], ["Ca", 0.8605, 0.0094, 0.9409], ["O", 0.5415, 0.9221, 0.6963], ["Ca", 0.3266, 0.3339, 0.9402], ["O", 0.8511, 0.5066, 0.9183], ["Ca", 0.8219, 0.8164, 0.8762], ["Ca", 0.5141, 0.9849, 0.7467], ["Sc", 0.3267, 0.7998, 0.6053], ["Ca", 0.4921, 0.7535, 0.6589], ["Ca", 0.0019, 0.7492, 0.6136]]}, "structure_after_r2scan": {"lattice_angstrom": [[9.228, 5.328, 0.0], [-9.228, 5.328, 0.0], [0.0, 0.0, 49.782]], "sites_fractional": [["Si", 0.0052, 0.5031, 0.5512], ["Si", 0.1703, 0.8323, 0.5509], ["Si", 0.9989, 0.998, 0.5515], ["Si", 0.167, 0.3307, 0.55], ["Si", 0.3365, 0.6658, 0.5485], ["Si", 0.3367, 0.1691, 0.5515], ["Si", 0.5034, 0.5039, 0.5507], ["Si", 0.6654, 0.8367, 0.549], ["Si", 0.4981, 0.9996, 0.5508], ["Si", 0.6707, 0.3319, 0.5513], ["Si", 0.8305, 0.6678, 0.5515], ["Si", 0.8375, 0.1715, 0.5508], ["C", 0.1693, 0.6676, 0.5376], ["C", 0.3335, 0.0018, 0.5385], ["C", 0.1677, 0.164, 0.5383], ["C", 0.3347, 0.4979, 0.5375], ["C", 0.4998, 0.8356, 0.5369], ["C", 0.5036, 0.3351, 0.5392], ["C", 0.6677, 0.6696, 0.5376], ["C", 0.8356, 0.0026, 0.5383], ["C", 0.6669, 0.1653, 0.5382], ["C", 0.8351, 0.5019, 0.5391], ["C", 0.001, 0.8318, 0.5392], ["C", 0.0029, 0.336, 0.5378], ["Si", 0.1666, 0.6666, 0.4998], ["Si", 0.3331, 0.0004, 0.5002], ["Si", 0.1668, 0.1656, 0.5002], ["Si", 0.3335, 0.4993, 0.4998], ["Si", 0.5, 0.8342, 0.4995], ["Si", 0.5006, 0.3335, 0.5005], ["Si", 0.6668, 0.6669, 0.4999], ["Si", 0.8341, 0.0008, 0.5001], ["Si", 0.6664, 0.1661, 0.5002], ["Si", 0.8336, 0.5004, 0.5005], ["Si", 0.0001, 0.8328, 0.5005], ["Si", 0.0005, 0.3339, 0.5], ["C", 0.1667, 0.5, 0.4874], ["C", 0.3333, 0.8333, 0.4874], ["C", 0.1667, 1.0, 0.4874], ["C", 0.3333, 0.3333, 0.4874], ["C", 0.5, 0.6667, 0.4874], ["C", 0.5, 0.1667, 0.4874], ["C", 0.6667, 0.5, 0.4874], ["C", 0.8333, 0.8333, 0.4874], ["C", 0.6667, 1.0, 0.4874], ["C", 0.8333, 0.3333, 0.4874], ["C", 0.0, 0.6667, 0.4874], ["C", 0.0, 0.1667, 0.4874], ["Si", 0.1667, 0.5, 0.4493], ["Si", 0.3333, 0.8333, 0.4493], ["Si", 0.1667, 1.0, 0.4493], ["Si", 0.3333, 0.3333, 0.4493], ["Si", 0.5, 0.6667, 0.4493], ["Si", 0.5, 0.1667, 0.4493], ["Si", 0.6667, 0.5, 0.4493], ["Si", 0.8333, 0.8333, 0.4493], ["Si", 0.6667, 1.0, 0.4493], ["Si", 0.8333, 0.3333, 0.4493], ["Si", 0.0, 0.6667, 0.4493], ["Si", 0.0, 0.1667, 0.4493], ["C", 0.1667, 0.6667, 0.4367], ["C", 0.3333, 0.0, 0.4367], ["C", 0.1667, 0.1667, 0.4367], ["C", 0.3333, 0.5, 0.4367], ["C", 0.5, 0.8333, 0.4367], ["C", 0.5, 0.3333, 0.4367], ["C", 0.6667, 0.6667, 0.4367], ["C", 0.8333, 0.0, 0.4367], ["C", 0.6667, 0.1667, 0.4367], ["C", 0.8333, 0.5, 0.4367], ["C", 0.0, 0.8333, 0.4367], ["C", 0.0, 0.3333, 0.4367], ["Si", 0.1667, 0.6667, 0.3987], ["Si", 0.3333, 0.0, 0.3987], ["Si", 0.1667, 0.1667, 0.3987], ["Si", 0.3333, 0.5, 0.3987], ["Si", 0.5, 0.8333, 0.3987], ["Si", 0.5, 0.3333, 0.3987], ["Si", 0.6667, 0.6667, 0.3987], ["Si", 0.8333, 0.0, 0.3987], ["Si", 0.6667, 0.1667, 0.3987], ["Si", 0.8333, 0.5, 0.3987], ["Si", 0.0, 0.8333, 0.3987], ["Si", 0.0, 0.3333, 0.3987], ["C", 1.0, 0.5, 0.3862], ["C", 0.1667, 0.8333, 0.3862], ["C", 0.0, 0.0, 0.3862], ["C", 0.1667, 0.3333, 0.3862], ["C", 0.3333, 0.6667, 0.3862], ["C", 0.3333, 0.1667, 0.3862], ["C", 0.5, 0.5, 0.3862], ["C", 0.6667, 0.8333, 0.3862], ["C", 0.5, 1.0, 0.3862], ["C", 0.6667, 0.3333, 0.3862], ["C", 0.8333, 0.6667, 0.3862], ["C", 0.8333, 0.1667, 0.3862], ["Si", 1.0, 0.5, 0.3482], ["Si", 0.1667, 0.8333, 0.3482], ["Si", 0.0, 0.0, 0.3482], ["Si", 0.1667, 0.3333, 0.3482], ["Si", 0.3333, 0.6667, 0.3482], ["Si", 0.3333, 0.1667, 0.3482], ["Si", 0.5, 0.5, 0.3482], ["Si", 0.6667, 0.8333, 0.3482], ["Si", 0.5, 1.0, 0.3482], ["Si", 0.6667, 0.3333, 0.3482], ["Si", 0.8333, 0.6667, 0.3482], ["Si", 0.8333, 0.1667, 0.3482], ["C", 0.1667, 0.6667, 0.3355], ["C", 0.3333, 0.0, 0.3355], ["C", 0.1667, 0.1667, 0.3355], ["C", 0.3333, 0.5, 0.3355], ["C", 0.5, 0.8333, 0.3355], ["C", 0.5, 0.3333, 0.3355], ["C", 0.6667, 0.6667, 0.3355], ["C", 0.8333, 0.0, 0.3355], ["C", 0.6667, 0.1667, 0.3355], ["C", 0.8333, 0.5, 0.3355], ["C", 0.0, 0.8333, 0.3355], ["C", 0.0, 0.3333, 0.3355], ["H", 0.1667, 0.6667, 0.314], ["H", 0.3333, 0.0, 0.314], ["H", 0.1667, 0.1667, 0.314], ["H", 0.3333, 0.5, 0.314], ["H", 0.5, 0.8333, 0.314], ["H", 0.5, 0.3333, 0.314], ["H", 0.6667, 0.6667, 0.314], ["H", 0.8333, 0.0, 0.314], ["H", 0.6667, 0.1667, 0.314], ["H", 0.8333, 0.5, 0.314], ["H", 0.0, 0.8333, 0.314], ["H", 0.0, 0.3333, 0.314], ["Si", 0.9991, 0.5037, 0.9995], ["Si", 0.167, 0.8341, 0.9977], ["Si", 0.0045, 0.9973, 0.9984], ["Si", 0.1587, 0.3314, 0.9996], ["Si", 0.332, 0.6648, 0.0083], ["Si", 0.333, 0.1718, 0.9996], ["Si", 0.5001, 0.5023, 0.9995], ["Si", 0.668, 0.8331, 0.9993], ["Si", 0.493, 0.9965, 0.9984], ["Si", 0.6664, 0.329, 1.0], ["Si", 0.8214, 0.6565, 0.9987], ["Si", 0.8325, 0.1647, 1.0], ["C", 0.167, 0.669, 0.0128], ["C", 0.3304, 0.0011, 0.0116], ["C", 0.1651, 0.1677, 0.0124], ["C", 0.3306, 0.4965, 0.0127], ["C", 0.5002, 0.8335, 0.0122], ["C", 0.5015, 0.3361, 0.0122], ["C", 0.6634, 0.6668, 0.0127], ["C", 0.8351, 0.9984, 0.0119], ["C", 0.6624, 0.1604, 0.0122], ["C", 0.831, 0.4976, 0.0126], ["C", 0.9962, 0.8259, 0.0109], ["C", 0.9965, 0.3348, 0.0126], ["Si", 0.1659, 0.6673, 0.0513], ["Si", 0.3326, 0.0007, 0.0498], ["Si", 0.1656, 0.1663, 0.0501], ["Si", 0.3329, 0.4984, 0.0514], ["Si", 0.501, 0.8344, 0.0512], ["Si", 0.5009, 0.3342, 0.0501], ["Si", 0.6669, 0.6667, 0.0504], ["Si", 0.8343, 0.9994, 0.0499], ["Si", 0.6655, 0.1655, 0.0501], ["Si", 0.8326, 0.4992, 0.0502], ["Si", 0.9992, 0.8319, 0.0495], ["Si", 0.9986, 0.333, 0.0503], ["C", 0.1667, 0.5, 0.0631], ["C", 0.3333, 0.8333, 0.0631], ["C", 0.1667, 1.0, 0.0631], ["C", 0.3333, 0.3333, 0.0631], ["C", 0.5, 0.6667, 0.0631], ["C", 0.5, 0.1667, 0.0631], ["C", 0.6667, 0.5, 0.0631], ["C", 0.8333, 0.8333, 0.0631], ["C", 0.6667, 1.0, 0.0631], ["C", 0.8333, 0.3333, 0.0631], ["C", 0.0, 0.6667, 0.0631], ["C", 0.0, 0.1667, 0.0631], ["Si", 0.1667, 0.5, 0.1012], ["Si", 0.3333, 0.8333, 0.1012], ["Si", 0.1667, 1.0, 0.1012], ["Si", 0.3333, 0.3333, 0.1012], ["Si", 0.5, 0.6667, 0.1012], ["Si", 0.5, 0.1667, 0.1012], ["Si", 0.6667, 0.5, 0.1012], ["Si", 0.8333, 0.8333, 0.1012], ["Si", 0.6667, 1.0, 0.1012], ["Si", 0.8333, 0.3333, 0.1012], ["Si", 0.0, 0.6667, 0.1012], ["Si", 0.0, 0.1667, 0.1012], ["C", 0.1667, 0.6667, 0.1138], ["C", 0.3333, 0.0, 0.1138], ["C", 0.1667, 0.1667, 0.1138], ["C", 0.3333, 0.5, 0.1138], ["C", 0.5, 0.8333, 0.1138], ["C", 0.5, 0.3333, 0.1138], ["C", 0.6667, 0.6667, 0.1138], ["C", 0.8333, 0.0, 0.1138], ["C", 0.6667, 0.1667, 0.1138], ["C", 0.8333, 0.5, 0.1138], ["C", 0.0, 0.8333, 0.1138], ["C", 0.0, 0.3333, 0.1138], ["Si", 0.1667, 0.6667, 0.1517], ["Si", 0.3333, 0.0, 0.1517], ["Si", 0.1667, 0.1667, 0.1517], ["Si", 0.3333, 0.5, 0.1517], ["Si", 0.5, 0.8333, 0.1517], ["Si", 0.5, 0.3333, 0.1517], ["Si", 0.6667, 0.6667, 0.1517], ["Si", 0.8333, 0.0, 0.1517], ["Si", 0.6667, 0.1667, 0.1517], ["Si", 0.8333, 0.5, 0.1517], ["Si", 0.0, 0.8333, 0.1517], ["Si", 0.0, 0.3333, 0.1517], ["C", 1.0, 0.5, 0.1643], ["C", 0.1667, 0.8333, 0.1643], ["C", 0.0, 0.0, 0.1643], ["C", 0.1667, 0.3333, 0.1643], ["C", 0.3333, 0.6667, 0.1643], ["C", 0.3333, 0.1667, 0.1643], ["C", 0.5, 0.5, 0.1643], ["C", 0.6667, 0.8333, 0.1643], ["C", 0.5, 1.0, 0.1643], ["C", 0.6667, 0.3333, 0.1643], ["C", 0.8333, 0.6667, 0.1643], ["C", 0.8333, 0.1667, 0.1643], ["Si", 1.0, 0.5, 0.2023], ["Si", 0.1667, 0.8333, 0.2023], ["Si", 0.0, 0.0, 0.2023], ["Si", 0.1667, 0.3333, 0.2023], ["Si", 0.3333, 0.6667, 0.2023], ["Si", 0.3333, 0.1667, 0.2023], ["Si", 0.5, 0.5, 0.2023], ["Si", 0.6667, 0.8333, 0.2023], ["Si", 0.5, 1.0, 0.2023], ["Si", 0.6667, 0.3333, 0.2023], ["Si", 0.8333, 0.6667, 0.2023], ["Si", 0.8333, 0.1667, 0.2023], ["C", 0.1667, 0.6667, 0.215], ["C", 0.3333, 0.0, 0.215], ["C", 0.1667, 0.1667, 0.215], ["C", 0.3333, 0.5, 0.215], ["C", 0.5, 0.8333, 0.215], ["C", 0.5, 0.3333, 0.215], ["C", 0.6667, 0.6667, 0.215], ["C", 0.8333, 0.0, 0.215], ["C", 0.6667, 0.1667, 0.215], ["C", 0.8333, 0.5, 0.215], ["C", 0.0, 0.8333, 0.215], ["C", 0.0, 0.3333, 0.215], ["H", 0.1667, 0.6667, 0.2365], ["H", 0.3333, 0.0, 0.2365], ["H", 0.1667, 0.1667, 0.2365], ["H", 0.3333, 0.5, 0.2365], ["H", 0.5, 0.8333, 0.2365], ["H", 0.5, 0.3333, 0.2365], ["H", 0.6667, 0.6667, 0.2365], ["H", 0.8333, 0.0, 0.2365], ["H", 0.6667, 0.1667, 0.2365], ["H", 0.8333, 0.5, 0.2365], ["H", 0.0, 0.8333, 0.2365], ["H", 0.0, 0.3333, 0.2365], ["O", 0.8424, 0.1878, 0.5834], ["O", 0.2778, 0.6483, 0.6349], ["O", 0.5318, 0.5652, 0.6366], ["O", 0.0113, 0.5086, 0.5841], ["O", 0.5022, 0.7395, 0.9135], ["O", 0.1574, 0.3462, 0.9672], ["Ca", 0.3192, 0.4906, 0.6093], ["Ca", 0.656, 0.1333, 0.9403], ["O", 0.8227, 0.2203, 0.6402], ["Ca", 0.3802, 0.3636, 0.6678], ["O", 0.4641, 0.9496, 0.6356], ["O", 0.7839, 0.627, 0.9664], ["Ca", 0.6091, 0.3372, 0.7337], ["O", 0.9228, 0.0094, 0.8629], ["O", 0.0167, 0.5341, 0.9676], ["O", 0.7833, 0.3192, 0.7828], ["O", 0.8244, 0.6802, 0.7071], ["Ca", 0.7908, 0.2048, 0.8193], ["O", 0.0472, 0.5911, 0.6885], ["Ca", 0.7752, 0.8805, 0.711], ["Sc", 0.2106, 0.8979, 0.8776], ["O", 0.235, 0.0834, 0.8901], ["O", 0.5139, 0.5188, 0.5837], ["Ca", 0.9887, 0.3627, 0.9408], ["Sc", 0.2763, 0.7785, 0.8219], ["Ca", 0.6047, 0.4211, 0.6144], ["O", 0.8083, 0.7841, 0.92], ["Sc", 0.2245, 0.7238, 0.7616], ["O", 0.6559, 0.842, 0.5818], ["O", 0.5327, 0.2232, 0.9181], ["Ca", 0.1216, 0.4685, 0.6601], ["O", 0.0213, 0.9933, 0.9663], ["O", 0.0125, 0.5812, 0.7512], ["Sc", 0.9864, 0.4204, 0.7758], ["O", 0.3686, 0.8791, 0.7873], ["Sc", 0.858, 0.3607, 0.6072], ["O", 0.4836, 0.9901, 0.5841], ["O", 0.8434, 0.5169, 0.6307], ["O", 0.9982, 0.9942, 0.5846], ["Sc", 0.1587, 0.1499, 0.6051], ["Ca", 0.001, 0.5177, 0.8856], ["Ca", 0.2663, 0.0878, 0.7283], ["O", 0.4911, 0.512, 0.9665], ["Sc", 0.3889, 0.0793, 0.6194], ["O", 0.3588, 0.6896, 0.7417], ["Ca", 0.3058, 0.7195, 0.9392], ["O", 0.8027, 0.0293, 0.7489], ["Ca", 0.3407, 0.0729, 0.7886], ["O", 0.162, 0.0951, 0.7678], ["O", 0.3282, 0.6953, 0.8526], ["O", 0.8369, 0.1512, 0.9125], ["O", 0.0156, 0.7357, 0.8804], ["O", 0.9572, 0.3391, 0.8546], ["Ca", 0.3554, 0.5427, 0.8866], ["Ca", 0.8782, 0.2237, 0.7172], ["O", 0.25, 0.9448, 0.8363], ["Ca", 0.4498, 0.2862, 0.8835], ["Ca", 0.9377, 0.0889, 0.6511], ["O", 0.1511, 0.5957, 0.7996], ["Ca", 0.1477, 0.1184, 0.851], ["O", 0.0657, 0.328, 0.7469], ["Sc", 0.6753, 0.7157, 0.6071], ["O", 0.3018, 0.3543, 0.8557], ["O", 0.1824, 0.8248, 0.5842], ["O", 0.5173, 0.4782, 0.9121], ["O", 0.1825, 0.0001, 0.6287], ["Ca", 0.3003, 0.4572, 0.7276], ["O", 0.3415, 0.1751, 0.5855], ["Sc", 0.6577, 0.4181, 0.9353], ["O", 0.6812, 0.3256, 0.5844], ["Sc", 0.0042, 0.1439, 0.7677], ["O", 0.1745, 0.2825, 0.6386], ["O", 0.8368, 0.1639, 0.9674], ["O", 0.9347, 0.0867, 0.6937], ["Sc", 0.0024, 0.6825, 0.7187], ["O", 0.7352, 0.8708, 0.6356], ["Ca", 0.6141, 0.1223, 0.6686], ["O", 0.0083, 0.2557, 0.8005], ["O", 0.4952, 0.2412, 0.6448], ["O", 0.3235, 0.8727, 0.906], ["O", 0.3464, 0.6652, 0.5812], ["O", 0.8161, 0.675, 0.585], ["Ca", 0.1651, 0.4301, 0.8309], ["O", 0.1695, 0.3175, 0.5825], ["Ca", 0.6799, 0.0195, 0.6095], ["Ca", 0.3225, 0.0303, 0.9384], ["Sc", 0.8539, 0.1445, 0.874], ["O", 0.6654, 0.0652, 0.8554], ["O", 0.6625, 0.8322, 0.9664], ["Sc", 0.6149, 0.6784, 0.9373], ["O", 0.1776, 0.8282, 0.9648], ["Ca", 0.9672, 0.7068, 0.9398], ["O", 0.4772, 0.9762, 0.9658], ["O", 0.2049, 0.8429, 0.7284], ["O", 0.723, 0.2961, 0.701], ["O", 0.6694, 0.3159, 0.9675], ["O", 0.3196, 0.5386, 0.6858], ["Ca", 0.5029, 0.8836, 0.8807], ["O", 0.3389, 0.1892, 0.9672], ["O", 0.1744, 0.5119, 0.9124], ["O", 0.4019, 0.322, 0.7139], ["O", 0.4641, 0.1231, 0.7505], ["Ca", 0.808, 0.4995, 0.6746], ["Ca", 0.3112, 0.7438, 0.6999], ["Ca", 0.8633, 0.9971, 0.9413], ["O", 0.5626, 0.906, 0.6975], ["Ca", 0.3151, 0.3408, 0.942], ["O", 0.844, 0.4762, 0.9184], ["Ca", 0.8437, 0.7896, 0.8783], ["Ca", 0.5473, 0.9613, 0.7464], ["Sc", 0.328, 0.7937, 0.6058], ["Ca", 0.507, 0.7433, 0.6579], ["Ca", 0.0037, 0.7562, 0.613]]}, "definitions": "The barrier for holes is the channel's valence edge less the insulator's, and that for electrons is the insulator's conduction edge less the channel's. By our own rule, the glass's valence edge passes over one filled level for every 20 anions, which in oxides usually puts it 0.2 to 0.7 eV under the highest, and with nitrogen can put it further. Its conduction edge passes over up to as many empty levels that are spread over fewer than ten atoms.", "run_times": ["r²SCAN and HSE06 on the channel's crystal (8 atoms): 8 s on 16 vCPUs (Intel Xeon).", "melt, quench and vibrations of the glass with PET-MAD, 6 runs (114 atoms): 2,068 to 5,602 s each on 4 vCPUs (AMD EPYC).", "r²SCAN relaxation of the glass in the DFT code, 6 runs (114 atoms): 132 to 602 s each on 16 vCPUs (AMD EPYC, Intel Xeon).", "levels of the glass in the DFT code, once with HSE06 and twice with dielectric-dependent PBE0, 6 runs (114 atoms): 355 to 1,069 s each on 16 vCPUs (AMD EPYC, Intel Xeon).", "melt and quench of the insulator on the channel with PET-MAD, 10 runs (281 atoms): 759 to 2,661 s each on 16 vCPUs (AMD EPYC, Intel Xeon).", "r²SCAN relaxation of the stack in the DFT code, 10 runs (377 atoms): 207 to 1,723 s each on 16 vCPUs (AMD EPYC, Intel Xeon)."]}